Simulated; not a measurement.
{"formula": "MgHfPd2Sb2", "space_group": "I-42d", "property": "band gap under pressure", "method": {"name": "r²SCAN, from cells of slightly less and more volume with the shape and atoms relaxed, at 0 K", "program": "dft", "known_error": "In our tests of r²SCAN on nine mostly stiff crystals without moments, the gap's dE/d ln V was on average 1.0 eV from the measured one and its dE/dP 7 meV per GPa, though a soft crystal's error per GPa can be many times that."}, "notes": ["The slopes leave out spin–orbit coupling, which can change them."], "caution": "Some of these results are doubtful; see the notes after them.", "structure": {"cell": {"a": 6.309, "c": 12.7}, "sites": [["Mg", "4a", 0, 0, 0], ["Hf", "4b", 0, 0, 0.5], ["Pd", "8d", 0.2601, 0.25, 0.125], ["Sb", "8c", 0, 0, 0.2469]], "relaxed_in": "r²SCAN", "starting_structure": "a calculated one from the Open Quantum Materials Database"}, "values": {"gap_slope_with_pressure_meV_per_GPa": 3.2, "gap_slope_with_log_volume_eV": -0.35, "least_direct_gap_slope_with_log_volume_eV": 0.48, "hydrostatic_bulk_modulus_GPa": 109}, "ground_state": {"method": "r²SCAN", "program": "dft", "energy_above_hull_meV_per_atom": 0, "band_gap_eV": 0.33, "band_gap_with_spin_orbit_eV": 0.34, "magnetic_order": "none"}, "notes_on_the_results": {"notes": ["With 1% less and more volume (steps of 0.01 in ln V), and the shape and atoms relaxed, the pressure changes by +1.12 and −1.07 GPa, which is a bulk modulus of 109 GPa. Each 1% of volume changes a by 0.33% and c by 0.35%.", "The r²SCAN gap changes by +3 meV when squeezed and by −4 meV when stretched, so dE/d ln V is −0.35 eV and dE/dP is 3.2 meV per GPa.", "The least direct gap changes by −5 meV when squeezed and by +4 meV when stretched, so its dE/d ln V is 0.48 eV and its dE/dP is −4.4 meV per GPa.", "A slope of under 1 eV in the volume is within the method's error, so even its sign is unsure.", "The remaining notes are on the crystal's structure and ground state.", "Without spin–orbit coupling, a narrow gap in r²SCAN of a compound of Sb, Te, Hg or Tl can be too wide as well as too narrow."]}, "run_times": {"this_property": ["r²SCAN relaxation in a fixed cell, 5 runs (12 atoms, 147 k-points): from 10 s (1 step) to 25 s (3 steps) on 16 vCPUs (AMD EPYC), summing to 82 s.", "r²SCAN single point with band energies, 3 runs (12 atoms, 5×5×5 k-mesh, bands at 33 k-points): 49 to 52 s each on 4 vCPUs (AMD EPYC), summing to 2.5 min.", "Together these used 32 vCPU-minutes."]}}